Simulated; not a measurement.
{"formula": "CuMg2InS4", "space_group": "I-42m", "property": "point defect", "of": {"defect": "In vacancy"}, "method": {"name": "HSE06 supercell at one k-point, with the atoms held where r²SCAN left them after a search in PBEsol, and corrected for its size", "program": "VASP 6.6.1, with our DFT code for the band gap and the permittivities, and pydefect 0.10.1 for the correction"}, "notes": ["Charges from +3 to −3 were calculated, in a supercell of 48 atoms whose images lie 10.5 Å apart. There, at one mean-value k-point, away from Γ, VASP relaxed 34 defect structures with PBEsol, and then, with r²SCAN, the best at each charge that the defect held. A relaxation stops, often at its first step in the second functional, once it is predicted to gain under 4 meV more in the first or 8 meV in the second, and that gain is counted. One that runs out of steps may have up to 50 meV left. The size correction (after Kumagai and Oba) uses a static permittivity of 7.9 to 8.0 by axis.", "At a charge of −1 or above, the vacancy's holes can bond the anions around it in many ways. So further starting structures brought those anions together, or moved one towards the empty site. The most promising new structures, if any, were also relaxed in r²SCAN, and count where it finds them clearly lower. A still lower one isn't ruled out.", "The remaining notes are on the crystal's structure and ground state.", "r²SCAN puts Cu's and Ag's filled d levels too high, so such a compound's gap is typically 0.6 to 1.1 eV too narrow, and can close."], "caution": "Some of these results are doubtful; see the notes after them.", "structure": {"cell": {"a": 5.609, "c": 11.159}, "sites": [["Cu", "2a", 0, 0, 0], ["Mg", "4d", 0, 0.5, 0.25], ["In", "2b", 0, 0, 0.5], ["S", "8i", 0.2385, 0.2385, 0.1223]], "relaxed_in": "r²SCAN", "starting_structure": "a calculated one, made by putting other elements into a structure from the Materials Project or the Crystallography Open Database and relaxing it with the learned potential PET-OMat"}, "values": {"host_band_gap_eV": 2.4, "stable_charges": null, "transition_levels": [{"charges": "+2/+1", "above_valence_band_eV": null, "below_conduction_band_eV": null}, {"charges": "+1/-1", "above_valence_band_eV": null, "below_conduction_band_eV": null}, {"charges": "-1/-2", "above_valence_band_eV": null, "below_conduction_band_eV": null}, {"charges": "-2/-3", "above_valence_band_eV": 1.92, "below_conduction_band_eV": 0.49}]}, "ground_state": {"method": "r²SCAN", "program": "our DFT code", "energy_above_hull_meV_per_atom": 28, "magnetic_order": "none"}, "notes_on_the_results": {"notes": ["VASP then ran HSE06 on eight of the defect's structures and on the perfect cell, with the atoms held. Those are the states that were stable in r²SCAN or might become so, and the hybrid hasn't tested any other charge. The valence-band top is the perfect cell's highest level, moved by r²SCAN's step from its k-point to the true top, and the gap of 2.4 eV is HSE06's by our DFT code.", "A hybrid can put a charge's structures and spins in another order than r²SCAN does, and tends to favour bonds between anions. So any other one that r²SCAN had relaxed was to be repeated too, if by r²SCAN's differences of energy it would come within 0.2 eV of being stable in HSE06, or within 0.8 eV where it has more such bonds than r²SCAN's choice. That added one run, at a charge of −1. For the charge of −1, a state with one more such bond and no unpaired electron lies 0.28 eV below the first one that HSE06 ran, and takes its place. r²SCAN had put it 0.62 eV above its own choice.", "The level (+1/−1) isn't settled: at a charge of 0, no state was found that holds its hole, but with a calculated band mass of 1.5 free-electron masses that would be bound too tightly for a hydrogen-like model. The charge of +1 may not be stable at all, since the state at a charge of 0 may lie lower. (−2/−3) lies 1.92 eV above the valence-band top and 0.49 eV below the conduction-band bottom.", "At a charge of −3, its 4 nearest S (at first 2.48 Å away) move by under 0.05 Å on average. At a charge of −2, with one unpaired electron and 79% of the atoms' spin on two Cu and two S, its 4 nearest S (at first 2.48 Å away) move by under 0.05 Å on average. At a charge of −1, one S atom nearby moves 1.0 Å towards the site, and then has 1 S at 2.11 Å and 2 Mg at 2.46 Å, while one other S atom moves 1.0 Å towards the site. At a charge of +1, one S atom nearby moves 3.2 Å, into the empty site, and then has 3 S at 2.22 to 2.47 Å. At a charge of +2, with one unpaired electron and 87% of the atoms' spin on three S and two Cu, one S atom nearby moves 2.8 Å, into the empty site, and then has 3 S at 2.14 to 2.42 Å.", "These further numbers aren't settled. By HSE06's own states, at +3, +2, +1, 0, −1, −2 and −3, (0/−1) lies 0.01 eV inside the valence band.", "At a charge of +1 and +2 it has in effect become S on In's site beside a vacancy of S. No barrier to that change was calculated, so a plain vacancy may persist, with other levels. Only the nearest neighbours are listed, so longer bonds may be left out.", "The study in r²SCAN has these doubts, which the hybrid hasn't tested. With the Fermi level at the conduction-band bottom, Mg on In's site and a distant vacancy of Mg together may cost less, so there this vacancy may turn into such a pair.", "The charge −2 is stable by only 0.10 eV, which is within this method's error, so it may not be stable at all. HSE06 often makes so wide a gap too narrow, by a few tenths of an eV or, in the widest, by over 2 eV, so levels may lie further from one edge or both than is given, and one just inside the true gap may be missed.", "Separate calculations, on this crystal or similar ones, suggest that, at a charge of 0, −1, −2 or −3, the vacancy may have a lower structure than this search found, in which an atom of another element has left its own site for the empty one. So the values that this is estimated to change most aren't given, and others may be off by some tenths of an eV. The other values and notes are for the structures that were found, which may persist behind a barrier that wasn't calculated."], "on_the_method": {"known_error": "This sort of defect wasn't checked systematically, but donors' levels deeper than 0.1 eV were 0.3 eV from measured ones on average, and anion vacancies' 0.5 eV."}}, "run_times": {"this_property": ["Our DFT code, r²SCAN single point (8 atoms, 75 k-points): 8 s on 4 vCPUs (AMD EPYC).", "Our DFT code, HSE06 single point (8 atoms, 75 k-points): 22 s on 16 vCPUs (AMD EPYC).", "Our DFT code, r²SCAN single point with band energies (8 atoms, 5×5×5 k-mesh, bands at 4 k-points): 8 s on 4 vCPUs (AMD EPYC).", "Our DFT code, r²SCAN DFPT Γ-point phonons, permittivity and Born charges with their ground state (8 atoms, 5×5×5 k-mesh, further k-points of its own for the field's response): 29 s on 16 vCPUs (AMD EPYC).", "pydefect, finite-size charge corrections, 50 runs: 2 to 4 s each on 4 vCPUs, summing to 2.2 min.", "Its runs, timed or not, include those on the perfect crystal, and the semilocal search for the defect's structures."]}}